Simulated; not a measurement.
{"formula": "Cs2SrV4O12", "space_group": "P4/mmm", "property": "lattice thermal conductivity", "of": {"temperature_K": 600}, "method": {"name": "the phonons' Boltzmann equation with three-phonon, four-phonon and isotope scattering, and wave-like tunnelling between branches, on forces from r²SCAN", "program": "The DFT code, phono3py 4.13 and FourPhonon 1.3, with our own scripts for the force constants", "known_error": "In our tests near 300 K, some in PBEsol, crystals that were too anharmonic for this method or had imaginary modes came out at 0.3 to 4 times the measured value."}, "notes": ["An element's sites are numbered in the order in which the structure lists them.", "Wavevectors q are in the reciprocal axes of the conventional cell.", "The remaining notes are on the crystal's structure and ground state.", "In a chromate or an alkali metal's vanadate, the gap in r²SCAN can be too wide, as four were by 15 to 23% in our tests."], "caution": "Some of these results are doubtful; see the notes after them.", "values": {"conductivity_W_per_m_K": null}, "structure": {"cell": {"a": 7.922, "c": 5.612}, "sites": [["Cs", "2e", 0, 0.5, 0.5], ["Sr", "1b", 0, 0, 0.5], ["V", "4j", 0.2773, 0.2773, 0], ["O", "4n", 0.2371, 0.5, 0], ["O", "8r", 0.1938, 0.1938, 0.2402]], "relaxed_in": "r²SCAN", "starting_structure": "a measured one from the Crystallography Open Database"}, "ground_state": {"method": "r²SCAN", "program": "dft", "energy_above_hull_meV_per_atom": 0, "magnetic_order": "none"}, "notes_on_the_results": {"notes": ["The conductivity isn't settled, since at 600 K the calculated widths of its phonons are on average 36.5% of their frequencies, counting none as over 100%, and we trust this perturbation theory only up to 8%. Without four-phonon scattering, whose calculated rates are unsure once they are so high, the mean width would be 8.3%. The fitted force constants give no imaginary phonon.", "The solution itself came to 0.74 W/(m K), as a mean over directions. That and the figures below may be far off, and count as no values. In our tests, crystals that were too anharmonic mostly came out at 0.4 to 0.9 times their measured conductivities, but CuI at 4 times. The force constants were fitted to the forces in 66 randomly displaced supercells, with Born charges found by perturbation theory with r²SCAN.", "By direction, the solution came to 0.72 W/(m K) in the plane of a and b, and 0.77 along c.", "The heat capacity is 2.03 MJ/(m³ K). In displacements as large as classical thermal motion's, the cubic forces are 22% of the harmonic ones. The strongest bonds set that figure, which says little of a loosely held atom. Over all the modes, most of which carry little heat, the phonons' widths are on average 36.5% of their frequencies, and would be 8.3% without four-phonon scattering. Four-phonon collisions make 57% of the scattering of those that carry the heat.", "Half of the heat is carried by phonons below 106 cm⁻¹, and nine tenths below 839, in a spectrum that reaches 1037 and whose widest gap runs from 572 to 706. Half is carried by free paths of over 0.39 nm, in modes that hold 5.3% of the heat capacity. Half is carried by phonons that are faster than 2.0 km/s, and half by those that live longer than 0.23 ps. These medians follow whichever modes still carry the heat, so more scattering can raise them.", "By frequency, in steps of 100 cm⁻¹ from zero, the shares of the heat are 49, 12, 12, 11, 3, 3, 0, 0 and 7%, with 5% above 900. By branch, counted from the lowest at each wavevector, the first 6 carry 12, 9, 11, 7, 1 and 0%, and the other 51 together 59%.", "These are the 8 modes with the largest shares of the heat on this mesh of 441 wavevectors, each with its number of equivalent wavevectors, its frequency, speed and lifetime, and their joint share: branch 3 at q = (0, 0, 1/9), ×2, 31 cm⁻¹, 4.4 km/s, 4.5 ps, 5.6%; branch 4 at q = (1/7, 0, 0), ×4, 30 cm⁻¹, 4.7 km/s, 1.5 ps, 3.7%; branch 1 at q = (1/7, 0, 1/9), ×8, 21 cm⁻¹, 2.2 km/s, 2.5 ps, 2.5%; branch 2 at q = (1/7, 0, 1/9), ×8, 24 cm⁻¹, 2.4 km/s, 2.0 ps, 2.3%; branch 1 at q = (1/7, 0, 0), ×4, 15 cm⁻¹, 2.4 km/s, 3.4 ps, 2.2%; branch 4 at q = (1/7, 1/7, 0), ×4, 39 cm⁻¹, 3.8 km/s, 1.5 ps, 2.0%; branch 3 at q = (1/7, 0, 1/9), ×8, 40 cm⁻¹, 3.8 km/s, 0.61 ps, 1.8%; branch 1 at q = (1/7, 1/7, 1/9), ×8, 27 cm⁻¹, 2.2 km/s, 1.7 ps, 1.5%. The modes nearest Γ also stand for the longer waves that the mesh misses, so their shares, and those of the lowest frequencies, depend on the mesh. The four-phonon rates are sampled at random, so the lifetime and share of a mode that is scattered mostly that way can be far off.", "It would be 66% higher without four-phonon scattering, the same with one isotope of each element, and the same by relaxation times, which treat every collision as resisting the flow. Tunnelling between modes gives 77% of it, or 0.57 W/(m K), which is left out of the shares of the heat above. Our own correction for the longest sound waves, which phono3py's mesh samples poorly, gives 2% of the conductivity. In grains of 100 nm, whose walls scatter every phonon, it is 0.73 W/(m K), or 99% as much. That includes 0.57 W/(m K) of tunnelling, which was calculated again with the walls' scattering added to the modes' widths. Of the heat in those grains, tunnelling aside, half is carried below 108 cm⁻¹ and nine tenths below 845, and the lowest three branches carry 30%. With tunnelling, the conductivity within such a grain is 0.72 W/(m K) along a, 0.72 along b and 0.76 along c. Tunnelling isn't calculated again for the mean values without four-phonon scattering and with one isotope of each element, but is held at 0.57 W/(m K).", "By the fitted force constants, the lowest optical mode at Γ is 27 cm⁻¹, with 80% of its kinetic energy on O (80% on O2) and 20% on V; and the lowest mode of the waves that double the cell, at X, is 20 cm⁻¹, with 86% of its kinetic energy on O (84% on O2) and 14% on V. Under 40 cm⁻¹ the fit can be off by tens of cm⁻¹, and can hide a weak instability. A mode can be low because its atoms are heavy, so these shares needn't show which atom is held most loosely.", "At 600 K its phonons are strongly damped. Heat then also shifts their frequencies, which is left out, and can change the value by a third or more. The widths and the four-phonon share may be too high, and the conductivity too low, since the crystal has stiff bonds, with phonons up to 1037 cm⁻¹, and where such bonds swing, as in a molecular ion, this method can overstate four-phonon scattering.", "In its harmonic spectrum, by frozen waves, a mode at Γ or on the zone's boundary is too soft, beside the calculation's noise, to be sure of its frequency or that it's real."]}, "run_times": {"this_property": ["Drawing of randomly displaced supercells: 2 s on 4 vCPUs (AMD EPYC).", "r²SCAN single point, 60 runs: from 8 s (95 atoms, 2 k-points) to 33 s (95 atoms, 6 k-points) on 16 vCPUs (AMD EPYC), summing to 15 min.", "r²SCAN single point, 10 runs: from 21 s to 27 s (both of those: 57 atoms, 4 k-points) on 4 vCPUs (AMD EPYC), summing to 3.9 min.", "r²SCAN DFPT permittivity and Born charges with their ground state (19 atoms, 24 k-points, further k-points of its own for the field's response): 10 s on 16 vCPUs (AMD EPYC).", "phono3py and FourPhonon, phonon Boltzmann transport with three-phonon scattering and randomly sampled four-phonon processes, after a fit of force constants to given forces (19 atoms, 441 three-phonon q-points): 3.3 min on 16 vCPUs (Intel Xeon).", "Together these used 5.2 vCPU-hours."]}}